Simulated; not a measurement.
{"series": "Knocking Hf, kicked with all its shared ligands, off a rearranged form of bare monoclinic HfO₂(001), along the normal, after a modification (9 in the cell, or 8.5 per nm²)", "what_changes": "the modifier, and with it the site", "about": "These values are gathered from the members' own records, and the series may have further members that aren't given here. A pair of members is compared in the methods that have both. The methods disagree on it if two put it in opposite orders, each by more than any stated margin, and it's otherwise too close to tell if one is within that margin. Signs are counted likewise. A percentage is null where the mean size is within the margin. Agreement between methods doesn't show that they're right.", "quantities": [{"quantity": "the least kick that takes it off, in eV", "methods_and_checks": ["Molecular dynamics in r²SCAN in VASP, on few k-points, with each threshold found to within 3%. Where surfaces are compared, each has one site, chosen for its few bonds to the host, and beside a foreign atom if any is. It needn't be the easiest site. A group's atoms all get the same velocity, and the threshold for a recoil of just one of them could be quite different. A sample was searched again in other functionals. Three thresholds in r²SCAN were checked against electron-beam damage. A threshold's largest part is the energy to free an atom, which was checked by 24 elements' cohesive energies, without zero-point or spin–orbit terms. In r²SCAN those are a mean of 0.36 eV (6%) off, and the differences between elements 0.51 eV (25%), of which 94% have the right sign. The three thresholds meet the marks that were set beforehand, and those differences miss theirs, of 20%. Neither check has a surface of this sort, so it's unchecked."], "members": [{"member": "O replaced by 2 F: HfF₅ from atom 83, with 7 bonds to F, Hf and O", "note": "HfF₄ leaves. After a weaker kick it comes back while moving fast sideways, and might then bounce off. Its own record lists doubts.", "r²SCAN": 9.29}, {"member": "O replaced by S: HfS₄ from atom 81, with 9 bonds to Hf and O", "note": "HfS₂ leaves. Its own record lists doubts.", "r²SCAN": 16.9}]}, {"quantity": "the frozen removal energy, in eV", "methods_and_checks": ["In VASP, on few k-points. The energy to take the kicked atoms far away with every atom frozen, theirs and the slab's, as single points on the r²SCAN structure. The slab and the free atoms are each neutral, and each the lowest that a few starting spins led to. The other methods start from r²SCAN's electronic states, and only rVV10 has long-range dispersion. Nothing relaxes, so it's more than a desorption energy. It can't be measured."], "members": [{"member": "O replaced by 2 F: HfF₅ from atom 83, with 7 bonds to F, Hf and O", "note": "Its own record lists doubts.", "r²SCAN": 14.07, "r²SCAN+rVV10": 14.75, "PBEsol": 13.06, "RPBE": 10.53, "HSE06": 13.92}, {"member": "O replaced by S: HfS₄ from atom 81, with 9 bonds to Hf and O", "note": "Its own record lists doubts.", "r²SCAN": 20.45, "r²SCAN+rVV10": 21.37, "PBEsol": 20.18, "RPBE": 17.06, "HSE06": 20.37}], "agreement": {"margin": 0.1, "all methods": {"on_each_member's_sign": {"agree": 2, "disagree": 0}, "on_each_pair's_order": {"agree": 1, "disagree": 0}}, "r²SCAN+rVV10 against r²SCAN": {"on_each_member's_sign": {"agree": 2, "disagree": 0}, "on_each_pair's_order": {"agree": 1, "disagree": 0}, "mean_difference": 0.8, "mean_absolute_difference_as_percent_of_the_mean_size": 4.6, "mean_absolute_difference_in_changes_between_members_as_percent_of_their_mean_size": 3.8}, "PBEsol against r²SCAN": {"on_each_member's_sign": {"agree": 2, "disagree": 0}, "on_each_pair's_order": {"agree": 1, "disagree": 0}, "mean_difference": -0.64, "mean_absolute_difference_as_percent_of_the_mean_size": 3.7, "mean_absolute_difference_in_changes_between_members_as_percent_of_their_mean_size": 11.6}, "RPBE against r²SCAN": {"on_each_member's_sign": {"agree": 2, "disagree": 0}, "on_each_pair's_order": {"agree": 1, "disagree": 0}, "mean_difference": -3.47, "mean_absolute_difference_as_percent_of_the_mean_size": 20.1, "mean_absolute_difference_in_changes_between_members_as_percent_of_their_mean_size": 2.4}, "HSE06 against r²SCAN": {"on_each_member's_sign": {"agree": 2, "disagree": 0}, "on_each_pair's_order": {"agree": 1, "disagree": 0}, "mean_difference": -0.115, "mean_absolute_difference_as_percent_of_the_mean_size": 0.7, "mean_absolute_difference_in_changes_between_members_as_percent_of_their_mean_size": 1.1}}}]}